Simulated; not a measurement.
{"formula": "Ni5Ir", "space_group": "Cm", "property": "orbital make-up of the electronic states", "method": {"name": "r²SCAN, with Löwdin's projections of the states", "program": "our DFT code", "known_error": "In our tests on 61 crystals, our DFT code and VASP agreed within 0.05 eV on a centre and 1 point on a share nine times in ten, but another choice of orbitals often changes a share by 10 to 60% of itself, and typically moves a centre by 0.1 eV, or by 0.3 for an early metal's d and 0.7 for a metal's p."}, "notes": ["Our DFT code projects the states on free atoms' orbitals, made orthogonal by Löwdin's method, and our own script averages over energy, so counts and shares are approximate.", "A shell's centre is the mean energy of the middle 80% of its filled states, over all its element's atoms, and its marks are the means around their 10% and 90% points. Its count includes its share of the bonds, so a formally empty shell has one too.", "Energies are from the Fermi level, and states are counted down to −12 eV. A shell may have gaps between its marks, so its centre is a mean and needn't be a level. Weight in a distant band can pull a mark far out, and the centre too.", "Densities of states are of both spins, and are converged to about 5%, except beside narrow peaks and in dips. Those at the Fermi level are averaged over about 0.1 eV, so beside a steep edge they take in its tail.", "The rest of the states lies in shells that aren't named, such as most elements' outer s, or in no orbital, as between the atoms. Most metals' empty p shells aren't projected on, so their neighbours' counts and shares take in part of that weight.", "These states are calculated without spin–orbit coupling, which would split Ir 5d.", "The remaining notes are on the crystal's structure and ground state.", "r²SCAN can give a metal moments that are too large, or that the real one lacks, and can choose the wrong order."], "structure": {"cell": {"a": 9.267, "b": 2.555, "c": 5.956, "beta": 105.7}, "sites": [["Ni", "2a", 0, 0, 0], ["Ni", "2a", 0.0529, 0, 0.5992], ["Ni", "2a", 0.3348, 0, 0.6564], ["Ni", "2a", 0.3907, 0, 0.2777], ["Ni", "2a", 0.6661, 0, 0.3326], ["Ir", "2a", 0.7205, 0, 0.9362]], "relaxed_in": "r²SCAN", "starting_structure": "a calculated one from the Alexandria database"}, "values": {"filled_shells": {"Ni 3d": {"electrons_per_atom": 8.8, "centre_eV": -2.28, "lower_mark_eV": -4.3, "upper_mark_eV": -0.6}, "Ir 5d": {"electrons_per_atom": 8.0, "centre_eV": -3.91, "lower_mark_eV": -6.2, "upper_mark_eV": -0.8}}, "states_at_the_fermi_level_per_eV_per_atom": 1.36, "mean_states_per_eV_per_atom_in_ranges_from_the_fermi_level": {"−1.5 to 0 eV": 1.73, "−0.3 to 0 eV": 1.42, "0 to 0.3 eV": 1.34, "0 to 1.5 eV": 0.74}, "shares_at_the_fermi_level_percent": {"Ni 3d": 82, "Ir 5d": 13, "the rest": 5}, "states_at_the_fermi_level_per_eV_per_atom_of_its_element": {"Ni 3d": 1.34, "Ir 5d": 1.02}}, "ground_state": {"method": "r²SCAN", "program": "our DFT code", "energy_above_hull_meV_per_atom": 57, "magnetic_order": "ferromagnetic"}, "notes_on_the_results": {"notes": ["Within 1.5 eV of the Fermi level the density of states, per eV and atom and averaged over about 0.1 eV, is highest (2.45) at −1.20 eV. Within 1.5 eV of the Fermi level it is lowest (0.32) at the upper end of that range.", "The remaining notes are on the crystal's structure and ground state.", "Another structure of this formula, one from Alexandria in space group C2/m, lies 42 meV per atom below the crystal."]}, "run_times": {"this_property": ["Our DFT code, r²SCAN single point with density of states (6 atoms, 1,176 k-points, 8,748-point k-mesh for the density of states, spin-polarised): 4.8 min on 16 vCPUs (Intel Xeon)."]}}